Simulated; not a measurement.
{"formula": "La2NiSi", "space_group": "Amm2", "property": "electric field gradients and quadrupole couplings", "method": {"name": "r²SCAN", "program": "our DFT code", "known_error": "In our tests on 74 crystals, 83 quadrupole couplings of various elements lay typically 10% from the measured ones, and within 25% four times in five, though small ones can be far off."}, "notes": ["The gradients are for atoms at rest. Vzz is the tensor's principal value of largest size. A coupling is the size of eQVzz/h, for the isotope's tabulated quadrupole moment Q (Stone, IAEA, INDC(NDS)-0833, 2021). A site's number counts its element's sites in the structure's order.", "The gradient at Ni is less sure than the known error says. In our repeats of gradients over 0.3 × 10²¹ V/m² that passed our other checks, our DFT code's and VASP's sizes differed by over a quarter at 17 of 48 sites of Ni and 12 of 44 of Ir, against 4% of all others."], "caution": "Some of these results are doubtful; see the notes after them.", "structure": {"cell": {"a": 4.232, "b": 4.63, "c": 9.877}, "sites": [["La", "2a", 0, 0, 0], ["La", "2b", 0.5, 0, 0.3046], ["Ni", "2a", 0, 0, 0.7073], ["Si", "2b", 0.5, 0, 0.6113]], "relaxed_in": "r²SCAN", "starting_structure": "a calculated one from the Alexandria database"}, "values": {"sites": {"La1": {"Vzz_1e21_V_per_m2": 10.3, "asymmetry": 0.14, "Vzz_axis": "along c (towards a neighbouring Ni)", "isotope": "139La", "quadrupole_coupling_size_MHz": 51.2, "highest_NQR_line_MHz": 10.9}, "La2": {"Vzz_1e21_V_per_m2": -5.77, "asymmetry": 0.8, "Vzz_axis": "along b", "isotope": "139La", "quadrupole_coupling_size_MHz": 28.7, "highest_NQR_line_MHz": 5.73}, "Ni": {"Vzz_1e21_V_per_m2": 5.48, "asymmetry": 0.86, "isotope": "61Ni", "quadrupole_coupling_size_MHz": 21.4, "highest_NQR_line_MHz": 12.0}, "Si": {"Vzz_1e21_V_per_m2": -0.86, "asymmetry": 0.17}}}, "ground_state": {"method": "r²SCAN", "program": "our DFT code", "energy_above_hull_meV_per_atom": 33, "magnetic_order": "none"}, "notes_on_the_results": {"notes": ["At Ni and Si, a coarser mesh of k-points may change the gradient by up to a quarter, or by 0.04 × 10²¹ V/m² where it is small.", "Where the asymmetry is near 1, Vzz's sign and axis say little."]}, "run_times": {"this_property": ["Our DFT code, r²SCAN single point with electric field gradients, 2 runs (4 atoms): 24 s (4,032 k-points) and 53 s (9,984 k-points) on 16 vCPUs (AMD EPYC)."]}}